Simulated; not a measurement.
{"material": "P4/mmm NbIr(100) on P4₁32 Nb₃Al₂C(100)", "family": "joints between two conductors", "design": {"substrate": "Nb3Al2C", "film": "NbIr", "fit": 1}, "method": "One abrupt interface between two stoichiometric slabs in vacuum, at 0 K, with the film strained to the substrate. Indices are on the axes of each space group's standard setting. Each crystal was relaxed beforehand in r²SCAN+rVV10 in VASP. The learned potential PET-MAD ranked its faces and endings, and with D3 chose the arrangement, and but for magnetic metals and some other magnets set the film's thinning and inner displacements and each slab's far face, which DFT holds as they are. r²SCAN+rVV10 in our DFT code (PAW, 480 eV, dipole correction) relaxed up to 6 Å on each side of the interface, and the same atoms of each slab alone, for up to three pairs of endings. The values are those of the pair with the highest work of separation less the cost of its two cuts, which is the potential's less what the bare slabs gain in DFT.", "check_against_measurements": {"summary": "The works were compared with published values for 30 pairs. The 6 pairs of solid elements, whose values rest on estimated surface energies, were 0.27 J/m² off (root mean square), but the 24 of a metal on a carbide, nitride or boride, mostly measured as liquid drops and then raised by 28% (the median by which the solid metals' calculated surface energies exceed their liquids' measured surface tensions), were 1.3 J/m² too high on average, and their differences hardly beat predicting none (1.15 against 1.26 J/m²). The work functions of 41 faces, nearly all of elements, were 0.31 eV off, and 0.11 eV too low on average. Works between other compounds, and the distance, are unchecked. About a fifth of the library was added after this comparison: most of its magnets, ordered alloys and semimetals, every crystal of over 24 atoms, and those with Pr, Nd or a noble gas.", "properties": {"work of separation": {"bar": "missed, with an error in a change of 1.18 J/m², against a bar of 0.45 and 1.44 for predicting no change", "least_change_taken_as_resolved": "1.45 J/m²"}, "contact potential": {"bar": "missed, with an error in a change of 0.41 eV, against a bar of 0.30 and 0.82 for predicting no change", "least_change_taken_as_resolved": "0.45 eV"}}}, "warnings": ["Nothing tests how far the two crystals would react in time, or whether this interface could be grown. Other faces, endings or oxygen contents can give very different values."], "caution": "Some of these results are doubtful; see the notes after them.", "substrate": {"formula": "Nb3Al2C", "space_group": "P4_132", "lattice_lengths_A": [7.081, 7.081, 7.081], "face": "(100)", "cells_in_the_ending": 1, "outer_planes_before_relaxing": "NbC, NbAl at 0.5 Å, NbAl at 1.3 Å, NbC at 1.8 Å", "on_the_relaxed_bare_face": "each element's outermost atom lies at a depth of 0.0 Å for C, 0.0 Å for Nb and 0.2 Å for Al", "bare_work_function_eV": 4.0}, "film": {"formula": "NbIr", "space_group": "P4/mmm", "lattice_lengths_A": [2.853, 2.853, 3.857], "face": "(100)", "cells_in_the_ending": 1, "outer_planes_before_relaxing": "Ir, Nb at 1.4 Å, Ir at 2.9 Å", "on_the_relaxed_bare_face": "each element's outermost atom lies at a depth of 0.0 Å for Ir and 1.1 Å for Nb", "note": "The lattice lengths are the unstrained crystal's, and the bare levels the strained film's.", "bare_work_function_eV": 4.55}, "fit": "9 cells of NbIr(100) on 2 of Nb₃Al₂C(100), with [02-1] along [010], in 100.3 Å² and 174 atoms; the film is strained by +3.8% and −2.4% in the plane and −0.4% along its normal", "values": {"work_of_separation_J_per_m2": 4.93, "shortest_distance_across_A": 2.01, "contact_potential_eV": 0.55}, "standard_errors": {"work_of_separation_J_per_m2": 0.05, "contact_potential_eV": 0.01, "shortest_distance_across_A": 0.01}, "definitions": {"work_of_separation_J_per_m2": "The energy to part the interface into two relaxed slabs, with the film still strained.", "shortest_distance_across_A": "The shortest distance between an atom of the substrate and one of the film.", "contact_potential_eV": "The film's work function less the substrate's, on the bare faces that join.", "standard_errors": "Rough allowances for tied endings, a field in a slab, charge in r²SCAN's bands or a semimetal's gap on the k-mesh. They aren't statistical, and leave out the method's own error."}, "search": ["the learned potential PET-MAD, with D3's dispersion, relaxed 96 placings of 6 pairs of endings, and has a work of separation of 5.32 J/m² for this one", "Nb₃Al₂C ends, before relaxing and in one cell of its face, in NbC, NbAl at 0.5 Å, NbAl at 1.3 Å, NbC at 1.8 Å", "NbIr ends, before relaxing and in one cell of its face, in Ir, Nb at 1.4 Å, Ir at 2.9 Å", "NbIr's (100) is (110) on the fcc-like axes that are often used for it"], "other_endings": ["in the same DFT with Nb₃Al₂C ending in NbAl, NbC at 0.6 Å, NbAl at 1.0 Å, NbAl at 1.9 Å, which ranks 0.09 J/m² behind: contact potential +0.58 eV and work of separation 4.82 J/m², with a bare work function of 3.97 eV for Nb₃Al₂C and Ir–C nearest across (its joined cell's furthest atom, of Ir, moved 2.29 Å; less sure, for a rearranged joined cell)", "in the same DFT with Nb₃Al₂C ending in NbAl, NbAl at 0.9 Å, NbC at 1.4 Å, NbAl at 1.9 Å, which ranks 0.22 J/m² behind: contact potential +0.40 eV and work of separation 4.71 J/m², with a bare work function of 4.15 eV for Nb₃Al₂C and Ir–C nearest across (its joined cell's furthest atom, of Ir, moved 1.96 Å; less sure, for a rearranged joined cell)", "another pair of endings ties with the first, in this ranking or in the potential's alone, so its values could have come first"], "bonding": "shortest distance across 2.01 Å (Ir–C, the film's atom first); contacts within 1.17 times their covalent radii and 0.7 Å of both atoms' shortest: Ir–C 4.0 per nm² at 2.01–2.15 Å, Nb–C 1.0 per nm² at 2.18 Å, Ir–Al 9.0 per nm² at 2.52–2.75 Å, Ir–Nb 14.0 per nm² at 2.54–3.25 Å, Nb–Al 3.0 per nm² at 2.84–2.87 Å, Nb–Nb 3.0 per nm² at 2.86–3.00 Å", "structure": {"cell_A": [[7.081, 0.0, 0.0], [0.0, 14.162, 0.0], [0.0, 0.0, 40.32]], "symbols": "Al Nb Nb Al Nb C Al Nb Nb Al Nb C Al Nb Nb Al Nb C Al Nb Nb Al Nb C Al Nb Nb Al Nb C Al Nb Nb Al Nb C Al Nb Nb Al Nb C Al Nb Nb Al Nb C Al Nb Nb Al Nb C Al Nb Nb Al Nb C Al Nb Nb Al Nb C Al Nb Nb Al Nb C Al Nb Nb Al Nb C Al Nb Nb Al Nb C Nb Ir Nb Ir Nb Ir Nb Ir Nb Ir Nb Ir Nb Ir Nb Ir Nb Ir Nb Ir Nb Ir Nb Ir Nb Ir Nb Ir Nb Ir Nb Ir Nb Ir Nb Ir Nb Ir Nb Ir Nb Ir Nb Ir Nb Ir Nb Ir Nb Ir Nb Ir Nb Ir Nb Ir Nb Ir Nb Ir Nb Ir Nb Ir Nb Ir Nb Ir Nb Ir Nb Ir Nb Ir Nb Ir Nb Ir Nb Ir Nb Ir Nb Ir Nb Ir Nb Ir Nb Ir", "substrate_atoms": 84, "positions_from_the_learned_potential_A": [[2.22, 2.09, 7.37], [6.84, 0.92, 7.59], [0.28, 4.33, 8.12], [4.85, 5.97, 8.18], [2.06, 6.74, 8.81], [6.18, 2.67, 8.56], [3.04, 4.05, 8.95], [4.44, 1.52, 9.21], [0.87, 2.1, 9.9], [6.6, 6.57, 10.0], [5.64, 3.86, 10.39], [2.66, 0.9, 10.42], [1.28, 4.8, 10.79], [3.86, 6.19, 10.97], [3.24, 2.65, 11.61], [5.81, 1.27, 11.79], [1.46, 0.3, 12.19], [4.43, 4.43, 12.17], [0.5, 3.05, 12.58], [6.2, 5.63, 12.75], [2.66, 4.99, 13.38], [4.04, 0.5, 13.56], [5.03, 3.24, 13.93], [0.85, 6.21, 13.92], [2.3, 2.28, 14.31], [6.8, 0.88, 14.49], [0.36, 4.43, 15.12], [4.75, 5.8, 15.28], [2.05, 6.75, 15.66], [6.28, 2.66, 15.68], [3.06, 4.05, 16.13], [4.53, 1.47, 16.2], [0.99, 2.05, 16.86], [6.38, 6.67, 16.92], [5.78, 3.97, 17.34], [2.75, 0.89, 17.42], [1.43, 4.37, 18.17], [3.75, 6.1, 18.1], [3.55, 2.63, 18.56], [6.17, 1.58, 18.9], [1.57, 0.21, 19.11], [4.98, 4.15, 19.37], [2.22, 9.17, 7.37], [6.84, 8.0, 7.59], [0.28, 11.41, 8.12], [4.85, 13.05, 8.18], [2.06, 13.82, 8.81], [6.18, 9.75, 8.56], [3.04, 11.13, 8.95], [4.44, 8.6, 9.21], [0.87, 9.18, 9.9], [6.6, 13.65, 10.0], [5.64, 10.94, 10.39], [2.66, 7.98, 10.42], [1.28, 11.88, 10.79], [3.86, 13.27, 10.97], [3.24, 9.73, 11.61], [5.81, 8.35, 11.79], [1.46, 7.38, 12.19], [4.43, 11.51, 12.17], [0.5, 10.13, 12.58], [6.2, 12.71, 12.75], [2.66, 12.08, 13.38], [4.04, 7.58, 13.56], [4.97, 10.31, 13.97], [0.88, 13.24, 13.96], [2.25, 9.38, 14.4], [6.73, 8.02, 14.51], [0.3, 11.48, 15.19], [4.8, 12.87, 15.37], [2.14, 13.88, 15.65], [6.12, 9.72, 15.77], [2.87, 11.19, 16.39], [4.29, 8.53, 16.35], [0.78, 9.09, 17.01], [6.71, 13.58, 17.08], [5.46, 10.94, 17.43], [2.47, 7.79, 17.48], [0.84, 11.33, 18.76], [4.09, 13.5, 18.08], [3.02, 9.46, 18.82], [5.57, 8.31, 18.96], [1.01, 6.86, 18.91], [3.82, 11.45, 18.75], [2.51, 0.31, 32.95], [2.51, 2.67, 31.78], [2.52, 0.31, 30.24], [2.52, 2.67, 28.85], [2.52, 0.31, 27.43], [2.52, 2.67, 26.01], [2.48, 0.36, 24.7], [2.51, 2.77, 23.15], [2.25, 0.3, 22.01], [1.95, 2.5, 20.47], [4.87, 12.9, 32.95], [4.87, 1.09, 31.78], [4.88, 12.9, 30.24], [4.88, 1.1, 28.85], [4.88, 12.9, 27.43], [4.88, 1.1, 26.01], [4.85, 12.91, 24.71], [4.77, 1.1, 23.21], [4.95, 12.88, 21.89], [4.31, 0.77, 20.4], [0.15, 1.88, 32.95], [0.15, 4.24, 31.78], [0.16, 1.89, 30.24], [0.16, 4.24, 28.85], [0.16, 1.88, 27.43], [0.16, 4.24, 26.01], [0.16, 1.93, 24.54], [0.08, 4.16, 22.97], [6.8, 1.68, 21.64], [6.99, 4.16, 20.14], [2.51, 5.03, 32.95], [2.51, 7.39, 31.78], [2.52, 5.03, 30.24], [2.52, 7.39, 28.85], [2.52, 5.03, 27.43], [2.52, 7.39, 26.01], [2.46, 5.04, 24.49], [2.56, 7.36, 23.19], [2.48, 5.0, 21.4], [2.81, 7.45, 20.54], [4.87, 3.46, 32.95], [4.87, 5.82, 31.78], [4.88, 3.46, 30.24], [4.88, 5.82, 28.85], [4.88, 3.46, 27.43], [4.88, 5.82, 26.01], [4.88, 3.51, 24.5], [4.84, 5.78, 23.08], [4.66, 3.38, 21.4], [5.07, 5.98, 20.37], [0.15, 6.6, 32.95], [0.15, 8.96, 31.78], [0.16, 6.61, 30.24], [0.16, 8.96, 28.85], [0.16, 6.6, 27.43], [0.16, 8.96, 26.01], [0.13, 6.59, 24.51], [0.27, 9.04, 23.11], [0.29, 6.59, 21.7], [0.48, 9.14, 20.24], [2.51, 9.75, 32.95], [2.51, 12.11, 31.78], [2.52, 9.75, 30.24], [2.52, 12.11, 28.85], [2.52, 9.75, 27.43], [2.52, 12.11, 26.01], [2.59, 9.72, 24.6], [2.55, 12.12, 23.21], [2.68, 9.83, 21.77], [2.77, 12.21, 20.32], [4.87, 8.18, 32.95], [4.87, 10.54, 31.78], [4.88, 8.18, 30.24], [4.88, 10.54, 28.85], [4.88, 8.18, 27.43], [4.88, 10.54, 26.01], [4.92, 8.15, 24.58], [4.99, 10.59, 23.19], [5.12, 8.37, 21.74], [5.12, 10.66, 20.28], [0.15, 11.32, 32.95], [0.15, 13.68, 31.78], [0.16, 11.33, 30.24], [0.16, 13.68, 28.85], [0.16, 11.33, 27.43], [0.16, 13.69, 26.01], [0.2, 11.28, 24.62], [0.08, 13.64, 23.26], [0.37, 11.47, 21.64], [6.39, 13.2, 19.58]], "relaxed_positions_A": [[2.22, 2.09, 7.37], [6.84, 0.92, 7.59], [0.28, 4.33, 8.12], [4.85, 5.97, 8.18], [2.06, 6.74, 8.81], [6.18, 2.67, 8.56], [3.04, 4.05, 8.95], [4.44, 1.52, 9.21], [0.87, 2.1, 9.9], [6.6, 6.57, 10.0], [5.64, 3.86, 10.39], [2.66, 0.9, 10.42], [1.28, 4.8, 10.79], [3.86, 6.19, 10.97], [3.24, 2.65, 11.61], [5.81, 1.27, 11.79], [1.46, 0.3, 12.19], [4.43, 4.43, 12.17], [0.5, 3.05, 12.58], [6.2, 5.63, 12.75], [2.66, 4.99, 13.38], [4.04, 0.5, 13.56], [5.02, 3.22, 13.93], [0.86, 6.2, 13.93], [2.29, 2.27, 14.32], [6.8, 0.87, 14.51], [0.35, 4.43, 15.11], [4.76, 5.8, 15.29], [2.04, 6.74, 15.71], [6.25, 2.65, 15.69], [3.07, 4.02, 16.12], [4.5, 1.49, 16.25], [0.96, 2.06, 16.89], [6.44, 6.63, 16.95], [5.75, 3.94, 17.39], [2.71, 0.9, 17.49], [1.39, 4.45, 18.02], [3.77, 6.11, 18.1], [3.48, 2.66, 18.64], [6.07, 1.51, 18.83], [1.57, 0.2, 19.21], [4.98, 4.1, 19.42], [2.22, 9.17, 7.37], [6.84, 8.0, 7.59], [0.28, 11.41, 8.12], [4.85, 13.05, 8.18], [2.06, 13.82, 8.81], [6.18, 9.75, 8.56], [3.04, 11.13, 8.95], [4.44, 8.6, 9.21], [0.87, 9.18, 9.9], [6.6, 13.65, 10.0], [5.64, 10.94, 10.39], [2.66, 7.98, 10.42], [1.28, 11.88, 10.79], [3.86, 13.27, 10.97], [3.24, 9.73, 11.61], [5.81, 8.35, 11.79], [1.46, 7.38, 12.19], [4.43, 11.51, 12.17], [0.5, 10.13, 12.58], [6.2, 12.71, 12.75], [2.66, 12.08, 13.38], [4.04, 7.58, 13.56], [4.97, 10.31, 13.98], [0.88, 13.24, 13.97], [2.26, 9.39, 14.42], [6.73, 7.99, 14.52], [0.29, 11.48, 15.19], [4.79, 12.86, 15.38], [2.13, 13.86, 15.69], [6.12, 9.72, 15.76], [2.82, 11.18, 16.42], [4.32, 8.51, 16.35], [0.75, 9.09, 17.04], [6.73, 13.56, 17.1], [5.45, 10.95, 17.45], [2.49, 7.81, 17.53], [0.77, 11.22, 18.87], [4.07, 13.48, 18.12], [3.05, 9.46, 18.85], [5.61, 8.31, 18.97], [1.05, 6.85, 19.01], [3.94, 11.42, 18.88], [2.6, 0.24, 32.99], [2.61, 2.59, 31.82], [2.61, 0.24, 30.28], [2.61, 2.6, 28.89], [2.62, 0.24, 27.47], [2.62, 2.6, 26.05], [2.55, 0.29, 24.75], [2.7, 2.71, 23.24], [2.31, 0.2, 22.08], [2.01, 2.46, 20.7], [4.96, 12.82, 32.99], [4.97, 1.02, 31.82], [4.97, 12.83, 30.28], [4.97, 1.02, 28.89], [4.98, 12.83, 27.47], [4.98, 1.02, 26.05], [4.94, 12.82, 24.75], [4.84, 1.02, 23.27], [5.03, 12.79, 21.94], [4.32, 0.72, 20.47], [0.24, 1.81, 32.99], [0.25, 4.17, 31.82], [0.25, 1.81, 30.28], [0.25, 4.17, 28.89], [0.26, 1.81, 27.47], [0.26, 4.17, 26.05], [0.26, 1.87, 24.55], [0.25, 4.02, 22.94], [6.77, 1.5, 21.58], [7.03, 3.95, 20.02], [2.6, 4.96, 32.99], [2.61, 7.32, 31.82], [2.61, 4.96, 30.28], [2.61, 7.32, 28.89], [2.62, 4.96, 27.47], [2.62, 7.32, 26.05], [2.59, 4.99, 24.51], [2.66, 7.3, 23.22], [2.59, 4.97, 21.35], [2.97, 7.44, 20.56], [4.96, 3.38, 32.99], [4.97, 5.74, 31.82], [4.97, 3.39, 30.28], [4.97, 5.74, 28.89], [4.98, 3.38, 27.47], [4.98, 5.74, 26.05], [5.05, 3.44, 24.54], [4.97, 5.69, 23.1], [4.76, 3.34, 21.45], [5.23, 5.96, 20.34], [0.24, 6.53, 32.99], [0.25, 8.89, 31.82], [0.25, 6.53, 30.28], [0.25, 8.89, 28.89], [0.26, 6.53, 27.47], [0.26, 8.89, 26.05], [0.22, 6.49, 24.53], [0.36, 8.95, 23.18], [0.4, 6.47, 21.77], [0.51, 9.02, 20.38], [2.6, 9.68, 32.99], [2.61, 12.04, 31.82], [2.61, 9.68, 30.28], [2.61, 12.04, 28.89], [2.62, 9.68, 27.47], [2.62, 12.04, 26.05], [2.69, 9.65, 24.65], [2.64, 12.05, 23.27], [2.75, 9.82, 21.81], [2.82, 12.18, 20.36], [4.96, 8.1, 32.99], [4.97, 10.46, 31.82], [4.97, 8.11, 30.28], [4.97, 10.46, 28.89], [4.98, 8.1, 27.47], [4.98, 10.46, 26.05], [5.02, 8.06, 24.63], [5.04, 10.48, 23.24], [5.21, 8.27, 21.78], [5.22, 10.62, 20.34], [0.24, 11.25, 32.99], [0.25, 13.61, 31.82], [0.25, 11.25, 30.28], [0.25, 13.61, 28.89], [0.26, 11.25, 27.47], [0.26, 13.61, 26.05], [0.29, 11.21, 24.67], [0.16, 13.6, 23.31], [0.43, 11.4, 21.72], [6.39, 13.19, 19.61]], "largest_force_eV_per_A": 0.069}, "notes_on_the_results": {"warnings": ["The joined cell has rearranged, moving an atom of Al in Nb₃Al₂C by 1.3 Å and an atom of Ir in NbIr by 1.3 Å, and another search could end elsewhere.", "Alone, the slab of Nb₃Al₂C has rearranged, moving an atom of C by 1.2 Å, much as in the joined cell. Its bare levels are that slab's, and the work is measured against it."]}, "run_times": ["structure search with the learned potential PET-MAD and D3 (174 atoms): 525 s on 16 vCPUs (AMD EPYC).", "r²SCAN+rVV10 relaxation of a slab in our DFT code, 7 runs (84 to 174 atoms): 89 to 954 s each on 16 vCPUs (AMD EPYC, Intel Xeon).", "r²SCAN+rVV10 single point of a slab in our DFT code, 3 runs (174 atoms): 207 to 335 s each on 60 vCPUs (Intel Xeon).", "r²SCAN+rVV10 single point of a slab in our DFT code, 4 runs (84 to 90 atoms): 70 to 287 s each on 16 vCPUs (Intel Xeon)."]}